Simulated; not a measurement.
{"formula": "MgFe2PdO6", "space_group": "R3", "property": "dielectric response", "method": {"name": "r²SCAN+U (U = 2.5 eV on Fe) finite displacements for the vibrations and the Born charges, by forces and Berry phases, and HSE06 perturbation theory for the electronic permittivity, at 0 K, in its magnetic order", "program": "dft", "known_error": "In our tests of this method on magnetic insulators in which HSE06 gave a value, most of them with a U, the electronic permittivity was typically 5% from the measured one (12 crystals, whose mean errors reached 10%), and the static one typically 7% (15, many measured at room temperature, whose mean errors reached 21%)."}, "notes": ["Perturbation theory here doesn't take r²SCAN with spin, so the electronic permittivity is HSE06's, on the same structure.", "The indices and the reflectance, at normal incidence, hold well below the gap and above the vibrations, and the polarisability is by Clausius and Mossotti's relation. A single permittivity is a mean over directions, and the single index and the reflectance follow from the mean electronic permittivity. The principal indices are listed lowest first, and the birefringence is their spread.", "Tensors have x along a and y in the plane of a and b, and a Born tensor is that of the atom at its site's listed position, with a row for each direction of the field. An element's sites are numbered in the structure's order.", "The listed frequencies are harmonic, at Γ and transverse, with each degenerate set given once. Stability away from Γ wasn't calculated.", "The static permittivity is for a cell that keeps its shape, so it leaves out any part from a piezoelectric strain.", "The remaining notes are on the crystal's structure and ground state.", "In our tests on oxides, the gap in r²SCAN with a U missed measured ones by 0.5 eV on average, and was about as often too wide as too narrow.", "r²SCAN+U can choose the wrong magnetic order, or give one to a crystal that really has none."], "values": {"static_permittivity": 16.0, "electronic_permittivity": 6.73, "ionic_permittivity": 9.25, "refractive_index": 2.59, "principal_refractive_indices": [2.572, 2.572, 2.635], "birefringence": 0.062, "reflectance_below_the_gap": 0.197, "electronic_polarisability_Å3_per_formula_unit": 16.2, "static_permittivity_tensor": [[15.9, 0, 0], [0, 15.9, 0], [0, 0, 16.2]], "electronic_permittivity_tensor": [[6.62, 0, 0], [0, 6.62, 0], [0, 0, 6.94]], "born_charges_e": [{"site": "Mg", "mean": 2.14, "tensor": [[2.36, 0.14, 0], [-0.14, 2.36, 0], [0, 0, 1.71]]}, {"site": "Fe1", "mean": 4.51, "tensor": [[4.62, -1.15, 0], [1.15, 4.62, 0], [0, 0, 4.3]]}, {"site": "Fe2", "mean": 3.62, "tensor": [[3.54, 0.66, 0], [-0.66, 3.54, 0], [0, 0, 3.79]]}, {"site": "Pd", "mean": 2.98, "tensor": [[2.77, 0.45, 0], [-0.45, 2.77, 0], [0, 0, 3.41]]}, {"site": "O1", "mean": -2.24, "tensor": [[-2.36, 0.02, 0.42], [0.26, -2.2, -1.01], [0.71, -0.95, -2.17]]}, {"site": "O2", "mean": -2.18, "tensor": [[-2.77, 0.6, -0.79], [0.41, -1.53, 0.41], [-0.67, 0.6, -2.23]]}], "infrared_active_frequencies_cm-1": [187, 232, 259, 260, 287, 320, 328, 370, 373, 410, 446, 489, 504, 522, 570, 576, 608, 636], "permittivity_that_each_adds": [0.09, 2.1, 0.75, 0.33, 0.07, 1.04, 0.36, 0.47, 0.02, 0.01, 0.67, 0.41, 1.41, 0.49, 0.75, 0.26, 0.02, 0.01], "other_optical_frequencies_cm-1": [], "highest_polar_longitudinal_frequency_cm-1": 690}, "structure": {"cell": {"a": 5.089, "c": 13.796}, "sites": [["Mg", "3a", 0, 0, 0], ["Fe", "3a", 0, 0, 0.2067], ["Fe", "3a", 0, 0, 0.493], ["Pd", "3a", 0, 0, 0.6968], ["O", "9b", 0.03, 0.3561, 0.7712], ["O", "9b", 0.0375, 0.6759, 0.2694]], "relaxed_in": "r²SCAN+U (U = 2.5 eV on Fe)", "starting_structure": "a calculated one, made by putting other elements into a structure from the Materials Project or the Crystallography Open Database and relaxing it with the learned potential PET-OMat"}, "ground_state": {"method": "r²SCAN+U", "program": "dft", "energy_above_hull_meV_per_atom": 34, "magnetic_order": "antiferromagnetic"}, "notes_on_the_results": {"notes": ["Of the 9.25 that the ions add to the mean permittivity, 2.10 comes from the vibration at 232 cm⁻¹ (kinetic energy 59% Fe, 29% Pd and 10% O), 1.41 from that at 504 cm⁻¹ (78% O) and 1.04 from that at 320 cm⁻¹ (46% O, 30% Fe and 20% Mg). The polar vibrations' mean frequency, weighted by what each adds and taken over inverse squares, is 322 cm⁻¹.", "The lowest optical vibration's kinetic energy is 88% Fe, and the highest one's 99% O.", "For comparison, the crystal was relaxed again and calculated wholly in PBEsol, with a U of 3.5 eV on Fe. Its volume there is 0.4% smaller. Its gap on the k-mesh is then 1.19 eV. That gives a mean electronic permittivity of 9.94 and a static one of 19.8, with the lowest vibration at 176 cm⁻¹. That relaxation, and any run in PBEsol with phonons or Berry phases, count in this record's times, but not in its values."]}, "run_times": {"this_property": ["r²SCAN+U finite-difference Γ-point phonons with their ground state (20 atoms, 81 k-points, spin-polarised): 4.6 min on 16 vCPUs (Intel Xeon).", "r²SCAN+U single point with Berry-phase polarisation, 21 runs (20 atoms, 6×6×6 k-mesh, spin-polarised): 34 s to 2.5 min each on 16 vCPUs, summing to 31 min.", "HSE06 single point (20 atoms, 25 k-points, spin-polarised): 37 s on 16 vCPUs (Intel Xeon).", "HSE06 DFPT permittivity and Born charges with their ground state (20 atoms, 25 k-points, further k-points of its own for the field's response, spin-polarised): 2.5 min on 32 vCPUs (Intel Xeon).", "PBEsol+U single point (20 atoms, 49 k-points, spin-polarised): 9 s on 4 vCPUs (AMD EPYC).", "PBEsol+U single point (20 atoms, 242 k-points, spin-polarised): 12 s on 16 vCPUs (AMD EPYC).", "PBEsol+U relaxation (20 atoms, 49 k-points, spin-polarised, 5 steps): 12 s on 16 vCPUs (AMD EPYC).", "PBEsol+U single point with band energies, 3 runs (20 atoms, 242 k-points, spin-polarised): from 14 s (bands at 15 k-points) to 20 s (bands at 48 k-points) on 16 vCPUs (AMD EPYC), summing to 53 s.", "PBEsol+U DFPT Γ-point phonons, permittivity and Born charges with their ground state (20 atoms, 108 k-points, further k-points of its own for the field's response, spin-polarised): 3.4 min on 16 vCPUs (Intel Xeon).", "Together these used 12 vCPU-hours."]}}